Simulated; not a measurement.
{"film": "amorphous SnO₂", "defect": "one added H", "series": "Added H atoms in amorphous SnO₂, from site to site", "method": "Plane-wave PAW DFT in our DFT code, at the one k-point (¼, ¼, ¼) and at the film's own fixed lattice. r²SCAN found the structures, with the middle of a smooth cutoff at 330 eV in the searches and then at 540 eV. HSE06, DD-PBE0 and HISS are single points at those structures, at 510 eV. DD-PBE0 has 1/ε∞ = 0.259 of exact exchange, by the film's calculated ε∞, and HISS is a double range-separated hybrid. An even number of electrons was relaxed without spin, and then tested for a lower magnetic state in r²SCAN, but in the hybrids only at saddles with a narrow gap. \"HSE06, relaxed\" is no single point, but has each structure converged again in HSE06. At each charge DFT relaxed starting structures about the site, and for a full shell that stayed there a learned potential proposed more. The lowest form at the site was taken, which needn't be the lowest in the cell. Where hops were searched, it then settled, step by step, into any lower minimum that it reaches with its electrons kept, either over less than 0.2 eV or, if that minimum is no hop away, by a way no higher than its lowest hop. Values are for the settled form unless they say otherwise. H was searched throughout one sphere, of radius 3.5 Å about an O, so its forms lie at different places. At +1 it's a hydroxyl. At −1 it was searched as H⁻ on metal, and separately as a hydroxyl beside two electrons that metals trap within 4.2 Å of the H, and a level takes the lower of those in each method unless it says otherwise. That second search mostly began by drawing two metals together as the O between them made way, or by making room for a lone pair on any Sn, Sb or Ge. It had no learned potential, hops or settling, so how fast its form arises is unknown, and charge 0 wasn't started from it. A hop moves an O or H by over 1.5 Å to another site, or changes what an H is bonded to. It keeps any trapped electrons at every minimum and saddle on its way, and in r²SCAN has a barrier back of at least 0.15 eV. Its barrier is r²SCAN's highest saddle over the start, with no zero-point energy or correction for images. Where it has several, those within 0.1 eV of that one were tested too, and some lower ones, as where its prefactor is large. Its rate adds the waiting time over any of them that lengthens the wait by a quarter or more in some method. An untested one may still be the slowest. A rate is along that one way, and counts no time in any minimum but the start. A hop's end may fall further. A single hop may be undone, so these aren't the activation energies of diffusion. Climbing-image nudged elastic bands (NEBs) ran towards the likeliest neighbouring minima. A saddle was sought at each hump, and any that converged was relaxed down both sides, until saddles, or NEBs with no hump, joined the two ends, or a few rounds had run. The lowest hops found are given, with each sort of end in turn. Rates are from harmonic transition-state theory with quantum modes and no thermal expansion, times Skodje and Truhlar's tunnelling factor for a parabolic barrier. A prefactor is one saddle's rate divided by exp(−barrier/kT), so it includes the zero-point energy, which the barrier leaves out. Every method's rate has r²SCAN's prefactor, in which any other mode within 15 cm⁻¹ of zero counts as 15. The modes are the whole cell's, at the lower cutoff. Structures and charges are r²SCAN's. A metal counts as bonded to O and to H within 2.6 and 2.35 Å for Sn. A bond to O is broken or made if it passes that by 0.15 Å on both sides. Coordinates are in Å from the O, the vacant site, the H or the middle of two H.", "film's_making": "The film is modelled by 6 cubic and periodic cells of 156 atoms, with no surface and no hydrogen of their own. They're fully oxidised (Sn at +4), so no cation dopes them, and they have no carriers. A learned potential cooled each from a melt, at 30 K/ps from 1,900 to 700 K, at no pressure. r²SCAN relaxed the cells to zero pressure, though a cube keeps a shear stress, mostly of 1 to 2 GPa, and aged them: it put a vacancy (neutral, and +2) or a proton at each O, or a hydride beside each metal atom, relaxed, undid that and relaxed again, and kept forms that were over 0.04 eV lower with no O–O or metal–metal bond. A wider search can still find lower ones. A sputtered or ALD film isn't made so, and its structure may differ.", "known_errors": "A random sample of defects was repeated, across some tens of amorphous oxides of In or Sn with various other cations. At the same structures, 55 r²SCAN barriers differed in VASP by 0.04 eV (root mean square; 5% of their mean). Against the RPA at the same structures, 227 barriers differed by 14% of their mean in r²SCAN, 8% in HSE06, 7% in DD-PBE0 and 18% in HISS (root mean squares). On average r²SCAN's were 7% lower, and HISS's 7% higher. The following tests are of the same methods in amorphous In–Ga–Zn oxides, and not in this film. At 34 sites r²SCAN's search was repeated with twice the effort and another seed. Of their 50 lowest barriers, 37 stayed within 0.05 eV. The rest moved by a median of 24%, and three several-fold, mostly as the defect began in another form. At the full cutoff and with opposite finite differences, 12 hops' r²SCAN prefactors moved by 0.08 of a decade (root mean square; 20%), but the harmonic approximation itself wasn't tested. Converged again in cells eight times as large, in r²SCAN at the lower cutoff, 61 barriers moved by 0.10 eV (root mean square; 12% of their mean), and most where the defect rearranges the film widely. Nine more had saddles whose filled level lay over r²SCAN's conduction edge or within 0.3 eV of it, and at least four of those ionised. Even with their electrons kept at the defect, the nine fell by 25% on average (17% in HSE06 at those structures), and two by over 75%. ", "lab_check": "Nothing that this method gives for defects in this film has been checked against measurements. Against six measured amorphous oxides with Sn or Mg, HSE06's gaps were on average 31% too narrow, and HISS's and DD-PBE0's 12 and 15% off (root mean squares). What follows is of the same method in oxides of In, Ga and Zn alone. We found no measurement of single hops in a film, or of H⁻'s, so only H⁺'s long-range diffusion was tested. For H⁺ in crystalline In₂O₃, HSE06's diffusivity at 450 °C was 6 times the measured one, within our bar of 30 times, but its activation energy was 44% (0.21 eV) too high, which misses our bar of 25%. In amorphous InGaZnO₄, HSE06's diffusivity (a geometric mean of eight cells) was off from four measured ones by a factor of 12 (from the logarithms' root mean square), within the bar of 30, being about 12 times too low at 100 °C and 19 times too high at 400. Its activation energy was 54% (0.44 eV) over the slope through those four, which misses the bar of 25%, and the other methods' were 46 to 68% over. The search was widened after the first comparison, in which HSE06 had a factor of 14 and 61%. The four are from one study, by way of a later paper's figure, of films rich in H whose ratio we took to be 1:1:1, and don't lie on one line: deuterium's slope up to 200 °C is 0.89 eV, and H's from 300 °C is 1.29. In crystalline ZnO, where we set no bar as measured slopes disagree, HSE06's diffusivity at 300 °C was about 85 times two measured ones, which traps may lower. Models of films' anneals and transistors' drift that were built on like calculations have missed their tests against measurements.", "cell": {"atoms": "Sn52 O104", "side_Å": 12.62, "film's_density_g/cm³": 6.41}, "site": "cell 4, site 80, an O that was chosen at random, apart from its cell's others", "charges": [{"charge": "+1", "start": {"hydrogen_is": "a hydroxyl", "hydrogen": [{"nearest_O_Å": 0.991, "next_O_Å": 1.69, "between_those_O_Å": 2.67, "nearest_O's_metals": "Sn at 2.09 Å (6 O), Sn at 2.25 Å (6 O)", "Bader_charge_e": 0.64}]}, "search": "34 relaxations at neighbouring places, 59 NEBs and 75 saddles", "hops": [{"hop": "the proton moves to another O", "saddles_on_the_way": 3, "at_the_highest": "H turns on its O", "H_moves_Å": [2.8], "film's_change": {"furthest_move": "O by 1.17 Å", "move_over_0.5_Å": "2 O", "bonds_broken": "2 Sn–O", "bonds_made": "1 Sn–O"}, "saddle": {"its_unstable_mode_moves_most": "H", "hydrogen": [{"nearest_O_Å": 0.97, "next_O_Å": 2.42, "between_those_O_Å": 3.07, "nearest_O's_metals": "Sn at 2.09 Å (5 O), Sn at 2.21 Å (6 O)", "Bader_charge_e": 0.59}], "atoms_within_3.5_Å_of_the_moving_H_xyz": "H 0.00 0.00 0.00; O 0.33 -0.12 -0.90; O -2.22 -0.63 0.72; O 0.76 -0.27 2.34; Sn 1.35 1.65 -1.37; O -0.11 -2.50 0.54; Sn -0.91 -1.32 2.08; Sn 1.03 -2.20 -1.07; O 2.54 -1.61 0.37; O 2.89 1.09 -0.22; O 0.72 3.13 -0.41; Sn -3.29 0.25 -0.65; O -0.84 2.64 1.93", "imaginary_wavenumber_cm⁻¹": 263}, "end": {"hydrogen_is": "a hydroxyl", "hydrogen": [{"nearest_O_Å": 1.037, "next_O_Å": 1.47, "between_those_O_Å": 2.5, "nearest_O's_metals": "Sn at 2.06 Å (5 O), Sn at 2.13 Å (6 O)", "Bader_charge_e": 0.64}]}, "end_over_the_start_eV": {"r²SCAN": 0.71, "HSE06": 0.65, "DD-PBE0": 0.65, "HISS": 0.64, "HSE06, relaxed": 0.65}, "barrier_eV": {"r²SCAN": 1.06, "HSE06": 1.01, "DD-PBE0": 1.01, "HISS": 0.98, "HSE06, relaxed": 1.0}, "barrier's_range_across_methods": {"eV": 0.09, "percent_of_their_mean": 8}, "zero-point_change_eV": -0.01, "rates": {"100 °C": {"prefactor_THz": 51.0, "log10_of_the_rate_per_second": {"r²SCAN": -0.7, "HSE06": 0.0, "DD-PBE0": 0.0, "HISS": 0.5, "HSE06, relaxed": 0.2}, "range_in_decades": 1.2, "H's_rate_over_D's": 1.2}, "250 °C": {"prefactor_THz": 59.0, "log10_of_the_rate_per_second": {"r²SCAN": 3.5, "HSE06": 4.0, "DD-PBE0": 4.0, "HISS": 4.4, "HSE06, relaxed": 4.2}, "range_in_decades": 0.8, "H's_rate_over_D's": 1.2}, "400 °C": {"prefactor_THz": 65.0, "log10_of_the_rate_per_second": {"r²SCAN": 5.9, "HSE06": 6.2, "DD-PBE0": 6.2, "HISS": 6.5, "HSE06, relaxed": 6.3}, "range_in_decades": 0.6, "H's_rate_over_D's": 1.2}}}, {"hop": "the proton moves to another O", "saddles_on_the_way": 3, "H_moves_Å": [3.24], "film's_change": {"furthest_move": "O by 0.79 Å", "move_over_0.5_Å": "4 O", "bonds_broken": "3 Sn–O", "bonds_made": "1 Sn–O"}, "saddle": {"its_unstable_mode_moves_most": "H", "hydrogen": [{"nearest_O_Å": 1.129, "next_O_Å": 1.4, "between_those_O_Å": 2.5, "nearest_O's_metals": "Sn at 2.01 Å (6 O), Sn at 2.17 Å (6 O)", "Bader_charge_e": 0.63}], "atoms_within_3.5_Å_of_the_moving_H_xyz": "H 0.00 0.00 0.00; O -0.58 0.96 0.07; O 0.59 -1.23 0.33; Sn -0.83 0.88 2.06; O -1.40 -1.20 1.89; Sn -0.97 -2.47 0.17; O 1.14 0.19 2.51; O 1.34 1.88 -1.87; O 0.22 -1.20 -2.78; O 1.55 2.54 0.91; Sn 1.01 -1.88 2.41; Sn -2.18 2.39 -0.31; Sn 1.37 0.42 -3.08; O -2.58 -1.98 -1.07; Sn 2.80 1.09 1.70; O -3.15 0.87 -1.23", "imaginary_wavenumber_cm⁻¹": 731}, "end": {"hydrogen_is": "a hydroxyl", "hydrogen": [{"nearest_O_Å": 1.016, "next_O_Å": 1.54, "between_those_O_Å": 2.49, "nearest_O's_metals": "Sn at 2.02 Å (6 O), Sn at 2.11 Å (6 O)", "Bader_charge_e": 0.65}]}, "end_over_the_start_eV": {"r²SCAN": 0.73, "HSE06": 0.87, "DD-PBE0": 0.89, "HISS": 1.12, "HSE06, relaxed": 0.84}, "barrier_eV": {"r²SCAN": 1.14, "HSE06": 1.23, "DD-PBE0": 1.25, "HISS": 1.41, "HSE06, relaxed": 1.19}, "barrier's_range_across_methods": {"eV": 0.26, "percent_of_their_mean": 21}, "zero-point_change_eV": -0.15, "rates": {"100 °C": {"prefactor_THz": 3400.0, "log10_of_the_rate_per_second": {"r²SCAN": 0.1, "HSE06": -1.1, "DD-PBE0": -1.3, "HISS": -3.4, "HSE06, relaxed": -0.5}, "range_in_decades": 3.6, "H's_rate_over_D's": 3.7}, "250 °C": {"prefactor_THz": 1000.0, "log10_of_the_rate_per_second": {"r²SCAN": 4.0, "HSE06": 3.2, "DD-PBE0": 3.0, "HISS": 1.5, "HSE06, relaxed": 3.5}, "range_in_decades": 2.5, "H's_rate_over_D's": 2.5}, "400 °C": {"prefactor_THz": 550.0, "log10_of_the_rate_per_second": {"r²SCAN": 6.2, "HSE06": 5.5, "DD-PBE0": 5.4, "HISS": 4.2, "HSE06, relaxed": 5.8}, "range_in_decades": 2.0, "H's_rate_over_D's": 2.1}}}, {"hop": "the proton moves to another O", "saddles_on_the_way": 1, "H_moves_Å": [2.01], "film's_change": {"furthest_move": "O by 0.43 Å", "bonds_broken": "1 Sn–O"}, "saddle": {"its_unstable_mode_moves_most": "H", "hydrogen": [{"nearest_O_Å": 1.165, "next_O_Å": 1.31, "between_those_O_Å": 2.28, "nearest_O's_metals": "Sn at 1.99 Å (6 O), Sn at 2.08 Å (5 O)", "Bader_charge_e": 0.59}], "atoms_within_3.5_Å_of_the_moving_H_xyz": "H 0.00 0.00 0.00; O -0.41 -0.65 0.87; O -0.06 1.27 -0.29; Sn 0.19 1.12 1.81; Sn -1.97 0.75 -0.72; O -1.07 -0.54 -2.06; O 1.94 -1.93 0.07; O 1.64 0.34 -2.18; Sn 0.19 -2.53 1.08; O 2.02 0.53 2.35; O -2.36 1.89 0.94; O -0.97 -3.06 -0.48; O -3.08 -0.97 -0.49; Sn 2.66 -1.35 -1.83", "imaginary_wavenumber_cm⁻¹": 1156}, "end": {"hydrogen_is": "a hydroxyl", "hydrogen": [{"nearest_O_Å": 0.978, "next_O_Å": 2.11, "between_those_O_Å": 2.78, "nearest_O's_metals": "Sn at 2.05 Å (6 O), Sn at 2.12 Å (5 O)", "Bader_charge_e": 0.61}]}, "end_over_the_start_eV": {"r²SCAN": 1.53, "HSE06": 1.41, "DD-PBE0": 1.41, "HISS": 1.36, "HSE06, relaxed": 1.4}, "barrier_eV": {"r²SCAN": 1.88, "HSE06": 1.81, "DD-PBE0": 1.82, "HISS": 1.86, "HSE06, relaxed": 1.8}, "barrier's_range_across_methods": {"eV": 0.09, "percent_of_their_mean": 5}, "zero-point_change_eV": -0.07, "rates": {"100 °C": {"prefactor_THz": 220.0, "log10_of_the_rate_per_second": {"r²SCAN": -11.1, "HSE06": -10.1, "DD-PBE0": -10.2, "HISS": -10.7, "HSE06, relaxed": -9.9}, "range_in_decades": 1.2, "H's_rate_over_D's": 4.8}, "250 °C": {"prefactor_THz": 72.0, "log10_of_the_rate_per_second": {"r²SCAN": -4.3, "HSE06": -3.6, "DD-PBE0": -3.6, "HISS": -4.0, "HSE06, relaxed": -3.4}, "range_in_decades": 0.9, "H's_rate_over_D's": 2.8}, "400 °C": {"prefactor_THz": 43.0, "log10_of_the_rate_per_second": {"r²SCAN": -0.5, "HSE06": 0.1, "DD-PBE0": 0.0, "HISS": -0.3, "HSE06, relaxed": 0.2}, "range_in_decades": 0.7, "H's_rate_over_D's": 2.2}}}], "notes": ["The search ended while the defect was still finding lower forms, so few of this one's hops were tried."]}, {"charge": "−1", "start": {"hydrogen_is": "H on metal", "hydrogen": [{"nearest_O_Å": 2.125, "its_metals": "Sn at 1.72 Å (5 O)", "Bader_charge_e": -0.32}]}, "search": "22 relaxations at neighbouring places, 12 NEBs and 21 saddles", "ionising": "It can give electrons to the conduction band, as it becomes a hydroxyl. In r²SCAN the lowest such way found has its top 0.12 eV over the start. That is only an upper bound, and has no rate, since the band lies well over its true edge at this k-point.", "hops": "None with a converged saddle and its electrons trapped all the way was found within about 2.5 eV, which doesn't show that there is none."}], "note_on_the_runs": "A run of rough relaxations has up to four, with the time of all and the steps of the longest.", "run_times": ["rough r²SCAN relaxations of a search, in our DFT code, 16 runs (157 atoms): 342 to 1,847 s each on 4 vCPUs (AMD EPYC, AMD EPYC 9755, Intel Xeon).", "rough r²SCAN bands, with their saddles and descents, in our DFT code, 71 runs (157 atoms): 191 to 7,128 s each on 4 vCPUs (AMD EPYC, AMD EPYC 9755, Intel Xeon).", "r²SCAN saddle search and single point, in our DFT code, 4 runs (157 atoms): 241 to 243 s each on 8 vCPUs (AMD EPYC, Intel Xeon).", "single points in HSE06, DD-PBE0, HISS, with the search for lower states, in our DFT code, 6 runs (157 atoms): 39 to 82 s each on one H100.", "HSE06 saddle search and single point, in our DFT code, 3 runs (157 atoms): 33 to 38 s each on one H100.", "r²SCAN relaxation and single point, in our DFT code, 3 runs (157 atoms): 235 to 316 s each on 8 vCPUs (AMD EPYC 9755).", "HSE06 relaxation and single point, in our DFT code, 3 runs (157 atoms): 23 to 34 s each on one H100.", "the whole cell's rough r²SCAN force constants, by finite differences, in our DFT code, 5 runs (157 atoms): 144 to 179 s each on one H100.", "single points in r²SCAN, HSE06, DD-PBE0, HISS, with the search for lower states, in our DFT code, 2 runs (157 atoms): 37 to 50 s each on one H100."]}